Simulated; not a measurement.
{"formula": "Sc4Mn2Zn3C3", "space_group": "C2/c", "property": "plasma frequency and Fermi velocity", "method": {"name": "r²SCAN", "program": "The DFT code and BoltzTraP2 26.3.1", "known_error": "In our tests on 28 metals, its plasma frequencies missed the measured ones by 13% in the median and were mostly too high, most of all in the magnets Fe and FeSn, at 1.7 and 2.6 times the measured."}, "notes": ["BoltzTraP2 interpolated the bands from 1214 irreducible k-points. The sums over the Fermi surface are at 300 K, without spin–orbit coupling. The plasma frequency is Drude's, unscreened. All electrons are taken to have one mean free path λ, which isn't calculated. Correlations that make electrons heavier are left out.", "These are the figures of the magnetic order that is given, and can change much with that order.", "The remaining notes are on the crystal's structure and ground state.", "r²SCAN can give a metal moments that are too large, or that the real one lacks, and can choose the wrong order."], "values": {"plasma_frequency_eV": 2.13, "rms_fermi_velocity_1e5_m_per_s": 3.11, "resistivity_times_mean_free_path_1e-16_ohm_m2": 40.3, "lowest_plasma_frequency_eV": 0.55, "highest_plasma_frequency_eV": 2.63, "resistivity_times_mean_free_path_along_best_axis_1e-16_ohm_m2": 27.1, "resistivity_times_mean_free_path_along_worst_axis_1e-16_ohm_m2": 298}, "structure": {"cell": {"a": 9.545, "b": 5.532, "c": 13.7, "beta": 103.7}, "sites": [["Sc", "8f", 0.1164, 0.0757, 0.096], ["Sc", "8f", 0.2136, 0.0868, 0.404], ["Mn", "8f", 0.0642, 0.4125, 0.9318], ["Zn", "4e", 0, 0.8406, 0.25], ["Zn", "8f", 0.1293, 0.4529, 0.248], ["C", "4c", 0.25, 0.25, 0], ["C", "8f", 0.0796, 0.2612, 0.4999]], "relaxed_in": "r²SCAN", "starting_structure": "a calculated one from the Open Quantum Materials Database"}, "ground_state": {"method": "r²SCAN", "program": "dft", "energy_above_hull_meV_per_atom": 70, "magnetic_order": "antiferromagnetic"}, "notes_on_the_results": {"notes": ["The plasma frequency is 2.63 eV along b, 2.54 at 2° from a and 0.55 at 2° from the normal to the ab plane, with a root mean square of 2.13. On their own k-mesh, these sums have 0.26 states per eV and atom at the Fermi level.", "The resistivity times λ is 27.1 × 10⁻¹⁶ Ω m² along b, 29.4 at 2° from a and 298 at 2° from the normal to the ab plane, with a harmonic mean of 40.3."]}, "run_times": {"this_property": ["r²SCAN single point with band energies, 9 runs (24 atoms, 300 k-points, spin-polarised): from 64 s (bands at 70 k-points) to 7.9 min (bands at 405 k-points) on 16 vCPUs, summing to 51 min.", "BoltzTraP2, band interpolation and Boltzmann transport, 4 runs (24 atoms, 14 bands): from 3 s (70 irreducible k-points) to 8 s (1,214 irreducible k-points) on 4 vCPUs (AMD EPYC), summing to 19 s.", "Together these used 14 vCPU-hours."]}}